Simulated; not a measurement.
{"formula": "NbSe3", "space_group": "P2_1/m", "property": "the elastic constants, and the bulk, shear and Young's moduli", "method": {"name": "small strains, starting from the crystal as relaxed in revTPSS", "program": "VASP 6.6.1", "run_in": "revTPSS", "as_run": ["VASP strained the relaxed crystal, in revTPSS."], "by_quantity": ["bulk modulus: revTPSS, Hill's mean"], "in_general": "The cell is strained slightly along each independent direction, its atoms are relaxed, and the elastic constants are read from the stresses, in the ground state's own method and magnetic order. The moduli are Hill's means for a dense polycrystal at 0 K. They say how a perfect crystal gives at first, and nothing of when it yields or breaks. Our DFT code, VASP or ABINIT gives the forces and stresses, and our own scripts fit the constants to them. Outside our DFT code they also relax the atoms, and they correct VASP's stress for its cutoff."}, "notes": ["VASP strained the relaxed crystal, in revTPSS."], "caution": "Some of these results are doubtful; see the notes after them.", "values": {"bulk_modulus_in_GPa": 28, "shear_modulus_in_GPa": 21, "Young's_modulus_in_GPa": 50}, "structure": {"cell": {"a": 10.238, "b": 3.468, "c": 15.71, "beta": 109.28}, "sites": [["Nb", "2e", 0.0349, 0.25, 0.3835], ["Nb", "2e", 0.3349, 0.25, 0.037], ["Nb", "2e", 0.385, 0.25, 0.7095], ["Se", "2e", 0.1236, 0.25, 0.568], ["Se", "2e", 0.4097, 0.25, 0.2208], ["Se", "2e", 0.4601, 0.25, 0.906], ["Se", "2e", 0.5849, 0.25, 0.4085], ["Se", "2e", 0.7571, 0.25, 0.5824], ["Se", "2e", 0.7812, 0.25, 0.251], ["Se", "2e", 0.8281, 0.25, 0.0777], ["Se", "2e", 0.8348, 0.25, 0.9266], ["Se", "2e", 0.9364, 0.25, 0.7356]], "relaxed_in": "revTPSS", "starting_structure": "a measured one from the Crystallography Open Database"}, "notes_on_the_results": {"notes": ["Elastic constants in GPa (atoms relaxed under strains of about 2%, x along a and y in the plane of a and b): C₁₁ = 25.7, C₁₂ = 7.8, C₁₃ = 14.1, C₂₂ = 143, C₂₃ = 16.9, C₃₃ = 85.6, C₄₄ = 31.9, C₅₅ = 18.7, C₆₆ = 12.9, C₁₅ = 5.6, C₂₅ = 5.6, C₃₅ = 21.3, C₄₆ = 12.0.", "A polycrystal, by Hill's mean: bulk modulus 28.0 GPa, shear modulus 20.8 GPa, Young's modulus 50.0 GPa, Poisson's ratio 0.20. The crystal is so anisotropic that the mean is only a rough guide, since Reuss's and Voigt's bounds put the bulk modulus between 19.1 and 36.9 GPa and the shear modulus between 14.5 and 27.1 GPa.", "A strain moves atoms by up to 0.14 Å, so a constant may depend on the strain's size."]}, "run_times": {"this_calculation": ["The learned potential PET-OMat, finite-difference Hessian to precondition DFT's relaxation, 9 runs (24 atoms): 11 to 18 s each on 4 vCPUs (AMD EPYC), summing to 2.0 min.", "VASP, revTPSS relaxation in a fixed cell for the elastic constants, 9 runs (24 atoms, 408 k-points): from 51 min to 2.5 h (both of those: 5 steps) on 32 vCPUs, summing to 13 h.", "VASP, revTPSS single point for the elastic constants (24 atoms, 408 k-points): 32 min on 32 vCPUs (AMD EPYC).", "Together these used 445 vCPU-hours."]}}